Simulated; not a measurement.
{"formula": "CsRbGeBr4", "space_group": "I4mm", "property": "relaxed structure and formation energy", "method": {"name": "r²SCAN+rVV10", "program": "dft"}, "notes": ["A learned potential took the relaxation's first steps, and DFT finished it. No distortion of lower symmetry was looked for, except any that an order of spins or orbitals brings, so the crystal may be unstable against one.", "The hull is built from a list of measured and predicted phases of these elements, in the same method. Most of those were relaxed by a learned potential and then loosely by DFT, which in a few left the potential's cell as it was.", "A label such as Br1 counts that element's sites, in the structure's order.", "The formation energy is relative to bcc Cs, bcc Rb, diamond Ge and solid Br₂.", "Our list of phases has no other structure of this formula, so none was compared.", "The gap of a halide in r²SCAN+rVV10 is typically 25 to 35% too narrow, by our tests."], "structure": {"cell": {"a": 5.434, "c": 17.463}, "sites": [["Cs", "2a", 0, 0, 0], ["Rb", "2a", 0, 0, 0.2811], ["Ge", "2a", 0, 0, 0.6434], ["Br", "2a", 0, 0, 0.4769], ["Br", "2a", 0, 0, 0.7992], ["Br", "4b", 0, 0.5, 0.145]], "relaxed_in": "r²SCAN+rVV10", "before_relaxation": {"source": "a calculated one from the Alexandria database", "space_group": "I4mm", "cell": {"a": 5.569, "c": 17.818}, "sites": [["Cs", "2a", 0, 0, 0], ["Rb", "2a", 0, 0, 0.2822], ["Ge", "2a", 0, 0, 0.6436], ["Br", "2a", 0, 0, 0.4797], ["Br", "2a", 0, 0, 0.7985], ["Br", "4b", 0, 0.5, 0.1455]]}}, "values": {"formation_energy_eV_per_atom": -1.427, "energy_above_hull_meV_per_atom": 25, "cohesive_energy_eV_per_atom": 3.08, "band_gap_eV": 1.27, "gap_is_direct": true, "least_direct_gap_eV": 1.27, "density_g_per_cm3": 3.93, "volume_Å3_per_atom": 36.84, "magnetic_order": "none", "dimensions_of_bonding": 3, "is_polar": true, "nearest_neighbours_Å": {"Ge–Br": 2.72, "Rb–Br": 3.42, "Cs–Br": 3.51}, "neighbours": {"Cs": "9 Br (1 at 3.51, 4 at 3.71 and 4 at 3.86 Å)", "Rb": "9 Br (1 at 3.42, 4 at 3.61 and 4 at 3.86 Å)", "Ge": "6 Br (5 at 2.72 and 1 at 2.91 Å) [GeBr₆ octahedron]", "Br1": "1 Ge at 2.91 Å, 1 Rb at 3.42 Å and 4 Cs at 3.86 Å", "Br2": "1 Ge at 2.72 Å, 1 Cs at 3.51 Å and 4 Rb at 3.86 Å", "Br3": "2 Ge at 2.72 Å (179° apart), 2 Rb at 3.61 Å and 2 Cs at 3.71 Å"}, "lowest_mixture_of_other_formulas": [{"formula": "CsGeBr3", "space_group": "R3m", "share_of_atoms": 0.714, "formation_energy_eV_per_atom": -1.239, "structure_is_from": "the Materials Project"}, {"formula": "RbBr", "space_group": "Pm-3m", "share_of_atoms": 0.286, "formation_energy_eV_per_atom": -1.985, "structure_is_from": "the Materials Project"}], "energy_above_that_mixture_meV_per_atom": 25}, "notes_on_the_results": {"notes": ["Through its 6 Br, Ge shares corners with 4 Ge (Ge–Br–Ge 179°). That count leaves out Cs and Rb.", "The RbBr in the mixture lies 3 meV per atom below its usual form, which is in space group Fm-3m (COD 9009737).", "No moments survive from a start with parallel spins.", "The band gap is direct, at the zone-boundary point k = (0.5, 0.5, 0). Here k is in the reciprocal axes of the conventional cell."], "on_the_method": {"known_error": "On compounds with a large volume per atom in our tests, it missed measured formation enthalpies by 0.06 eV per atom and volumes by 1.7% on average. Its competing phases and elements may have used any of our builds. Put on one zero, their energies agreed within 0.13 meV per atom in nine of ten, but about one magnetic run in fifty ended in another state."}}, "run_times": {"relaxation_and_ground_state": ["The learned potential PET-MAD, first guess at the structure, which DFT may not use (7 atoms): 14 s on 4 vCPUs (AMD EPYC).", "r²SCAN+rVV10 single point (7 atoms, 36 k-points, spin-polarised): 17 s on 4 vCPUs (Intel Xeon).", "r²SCAN+rVV10 relaxation (7 atoms, 36 k-points, 7 steps): 18 s on 4 vCPUs (Intel Xeon).", "r²SCAN+rVV10 relaxation (7 atoms, 147 k-points, 5 steps): 6 s on 16 vCPUs (AMD EPYC).", "r²SCAN+rVV10 single point with band energies, 6 runs (7 atoms, 36 k-points): from 7 s (bands at 7 k-points) to 20 s (bands at 51 k-points) on 4 vCPUs (Intel Xeon), summing to 69 s.", "Together these used 9.5 vCPU-minutes."]}}